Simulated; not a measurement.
{"formula": "Rb2ZnSi2O6", "space_group": "C222_1", "property": "orbital make-up of the electronic states", "method": {"name": "r²SCAN, with Löwdin's projections of the states", "program": "our DFT code", "known_error": "In our tests on 61 crystals, our DFT code and VASP agreed within 0.05 eV on a centre and 1 point on a share nine times in ten, but another choice of orbitals often changes a share by 10 to 60% of itself, and typically moves a centre by 0.1 eV, or by 0.3 for an early metal's d and 0.7 for a metal's p."}, "notes": ["Our DFT code projects the states on free atoms' orbitals, made orthogonal by Löwdin's method, and our own script averages over energy, so counts and shares are approximate.", "A shell's centre is the mean energy of the middle 80% of its filled states, over all its element's atoms, and its marks are the means around their 10% and 90% points. Its count includes its share of the bonds, so a formally empty shell has one too.", "What a shell has below the lowest energy that is counted, as in the 2s bands of N, O and F, is left out, so its count can be short.", "In our tests against measurement (in arXiv:1505.05245 and arXiv:2007.11150), r²SCAN put the d states of Zn and Cd 1.6 to 3.2 eV too high.", "Energies are from the valence-band top, and states are counted down to −12 eV, or −17 for Rb 4p and Zn 3d. A shell may have gaps between its marks, so its centre is a mean and needn't be a level. Weight in a distant band can pull a mark far out, and the centre too.", "The shares of the highest filled and the lowest empty state are means over any states that are degenerate with them. Those within 0.3 eV can differ, since a flatter band nearby can outweigh that state.", "These states are calculated without spin–orbit coupling, which would split Rb 4p.", "The remaining notes are on the crystal's structure and ground state.", "The gap in r²SCAN is typically 20 to 30% too narrow, by our tests."], "caution": "Some of these results are doubtful; see the notes after them.", "structure": {"cell": {"a": 6.571, "b": 9.616, "c": 10.51}, "sites": [["Rb", "8c", 0.1107, 0.172, 0.4211], ["Zn", "4b", 0, 0.8121, 0.25], ["Si", "8c", 0.1493, 0.4787, 0.6381], ["O", "4a", 0.4746, 0, 0], ["O", "4b", 0, 0.4574, 0.25], ["O", "8c", 0.1467, 0.0707, 0.8679], ["O", "8c", 0.1868, 0.3154, 0.6619]], "relaxed_in": "r²SCAN", "starting_structure": "a guess, made by putting other elements into another crystal's structure, and relaxing or resizing it with learned potentials"}, "values": {"filled_shells": {"Rb 4p": {"electrons_per_atom": 6.0, "centre_eV": -8.91, "lower_mark_eV": -9.2, "upper_mark_eV": -8.6}, "Zn 3d": {"electrons_per_atom": 9.9, "centre_eV": -3.69, "lower_mark_eV": -4.9, "upper_mark_eV": -1.3}, "Si 3p": {"electrons_per_atom": 0.9, "centre_eV": -4.22, "lower_mark_eV": -7.1, "upper_mark_eV": -1.5}, "O 2p": {"electrons_per_atom": 5.2, "centre_eV": -2.4, "lower_mark_eV": -5.8, "upper_mark_eV": -0.4}}, "shares_within_0.3_eV_of_the_valence_band_top_percent": {"O 2p": 85, "Zn 3d": 12, "Si 3p": 1, "the rest": 3}, "shares_within_0.3_eV_of_the_conduction_band_bottom_percent": {"O 2p": 4, "the rest": 96}, "shares_of_the_highest_filled_state_percent": {"O 2p": 84, "Zn 3d": 14, "the rest": 2}, "shares_of_the_lowest_empty_state_percent": {"O 2p": 2, "the rest": 98}}, "ground_state": {"method": "r²SCAN", "program": "our DFT code", "energy_above_hull_meV_per_atom": 0, "magnetic_order": "none"}, "notes_on_the_results": {"notes": ["The highest energy at which Rb 4p holds most of the states is −8.63 eV, and the next band begins 0.45 eV above that.", "The rest of the states lies in shells that aren't named, such as most elements' outer s, or in no orbital, as between the atoms. At the conduction-band bottom it is so large that the named shells are a poor description. Most metals' empty p shells aren't projected on, so their neighbours' counts and shares take in part of that weight."]}, "run_times": {"this_property": ["Our DFT code, r²SCAN single point with density of states (22 atoms, 75 k-points, 600-point k-mesh for the density of states): 1.8 min on 16 vCPUs (Intel Xeon)."]}}